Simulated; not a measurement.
{"formula": "Ba6IrAu3", "space_group": "P2_1/c", "property": "Mössbauer parameters", "of": {"nucleus": "197Au"}, "method": {"name": "r²SCAN", "program": "dft", "known_error": "Those of linear gold(I) were 11 to 38% too small, and those of square-planar gold(III) up to 1.9 mm/s off, most of all where the measured one is near zero."}, "notes": ["Spin–orbit coupling is left out, which can move the gradients at and beside Ir and Au. In our tests it moved some heavy elements' by next to nothing, and Bi's in Bi₂Se₃ by over half.", "The line was fitted to shifts from −1.47 to +2.45 mm/s, so one outside that range may be further off."], "values": {"sites": {"Au1": {"isomer_shift_mm_per_s": null, "quadrupole_splitting_mm_per_s": -0.96, "Vzz_1e21_V_per_m2": -8.64, "asymmetry": 0.52, "Vzz_axis": "at 82° to its shortest bond (to Ba)"}, "Au2": {"isomer_shift_mm_per_s": null, "quadrupole_splitting_mm_per_s": -1.03, "Vzz_1e21_V_per_m2": -9.19, "asymmetry": 0.6, "Vzz_axis": "at 83° to its shortest bond (to Ba)"}}}, "structure": {"cell": {"a": 7.931, "b": 8.618, "c": 13.738, "beta": 122.19}, "sites": [["Ba", "4e", 0.0891, 0.0551, 0.2401], ["Ba", "4e", 0.2454, 0.6966, 0.0786], ["Ba", "4e", 0.3723, 0.1724, 0.0632], ["Ir", "2a", 0, 0, 0], ["Au", "2d", 0.5, 0, 0.5], ["Au", "4e", 0.3113, 0.1046, 0.7659]], "relaxed_in": "r²SCAN", "starting_structure": "a calculated one from the Alexandria database"}, "ground_state": {"method": "r²SCAN", "program": "dft", "energy_above_hull_meV_per_atom": null, "magnetic_order": "none"}, "notes_on_the_results": {"notes": ["The parameters are for atoms at rest. Velocities are for the γ ray of 77.3 keV. The splitting has the sign of eQVzz, for the ground level's tabulated quadrupole moment Q of +547 mb (Stone, IAEA, INDC(NDS)-0833, 2021). A site's number counts its element's sites in the structure's order.", "At Au1 the isomer shift comes out as +8.94 mm/s.", "At Au2 the isomer shift comes out as +7.38 mm/s.", "By Löwdin's projections in the DFT code, Au1's d orbitals hold 9.71 electrons, and dxy + dx²−y² − (dxz + dyz)/2 − dz² is −0.01, with z along the axis of Vzz; Au2's d orbitals hold 9.74 electrons, and dxy + dx²−y² − (dxz + dyz)/2 − dz² is −0.01, with z along the axis of Vzz. These counts move charge from anions to cations, so they compare only between sites with like neighbours, and to about 0.03 electron. A positive imbalance makes Vzz more positive, but uneven p orbitals, which aren't counted, often outweigh it.", "The isomer shift is against a source in Pt, from the density at the nucleus by a straight line that is fitted to the measured shifts of 12 sites. It misses those by nearly a fifth of their range, so the shift isn't given as a value.", "The remaining notes are on the crystal's structure and ground state.", "We don't give the energy above the hull, which is in doubt."]}, "run_times": {"this_property": ["r²SCAN single point with electric field gradients (20 atoms, 252 k-points): 71 s on 16 vCPUs (Intel Xeon).", "r²SCAN single point with electric field gradients on a coarser k-mesh as a check (20 atoms, 120 k-points): 4.8 min on 4 vCPUs (Intel Xeon).", "r²SCAN single point (20 atoms, 120 k-points): 38 s on 16 vCPUs (AMD EPYC).", "Together these used 48 vCPU-minutes."]}}